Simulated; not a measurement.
{"material": "Ru(0001) on CaZrO₃(001) (orthorhombic perovskite structure)", "family": "metal films on oxides and halides", "design": {"metal": "Ru(0001)", "substrate": "CaZrO3(001)"}, "interface": "Ru(0001) on CaZrO₃(001) (orthorhombic perovskite structure)", "metal_structure": "hcp", "model": "A clean film on a clean face, at 0 K. It is strained to a common cell with at least six of its atoms to a layer, and never to a smaller one or a multiple of that, even where the two lattices match, so it usually meets the face at many different sites. The work of adhesion is the work to part them, or twice the metal's surface energy if that is less. The contact angle follows from it by the Young–Dupré equation.", "method": "r²SCAN+rVV10 with PAW at 450 eV, in the DFT code. The learned potential PET-MAD searched for the face's reconstruction and the film's placing, and DFT relaxed the lowest that it found, with the ceramic's lower half held and the film's outer layers rigid. There is no dipole correction. Each material's crystal and surface energy, and an insulator's band edges, were calculated once beforehand, and aren't among this design's timed runs.", "check_against_measurements": {"summary": "The work of adhesion was compared with published wetting, mostly read at second hand (Harding 1970, Ogino 1973, Li 1992, Gladkikh 2015, and others). Nearly all is of liquid drops, whose works were divided by 0.78, the median ratio of the liquids' measured tensions to the calculated surface energies. On 46 pairs, changes were 0.73 J/m² off, against 0.84 for predicting none, but changes of substrate alone were no better than predicting none, and Fe, Co and Ni on silica came out about 1 J/m² too low. So the least change is supported only for a change of metal. A single contact angle, fitted to all pairs, does better, at 0.60. Pairs that reacted in the laboratory were left out, though some are allowed here, such as Ti on MgO. The angle was not scored, and the height and the barrier are unchecked. Three pairs that were found later, on Y₂O₃ and BaTiO₃, were missed by 0.4 to 0.6 J/m², and leave those figures nearly as they are. Only 16 of the listed crystals were compared, so the rest are unchecked, as are films of Sb, Bi and compounds.", "properties": {"work of adhesion": {"bar": "missed, with an error in a change of 0.73 J/m² where at most 0.45 was allowed, and 73% of signs right where 80% were needed", "least_change_taken_as_resolved": "0.8 J/m²"}}, "failed": {"a work of adhesion's change between two substrates": "an error in a change of 0.68 J/m², against a bar of 0.45 and 0.60 for predicting no change"}}, "work_of_adhesion_J_per_m2": 1.63, "work_to_part_J_per_m2": 1.63, "work_to_part_before_sides_relax_J_per_m2": 2.43, "work_to_part_by_PET_MAD_J_per_m2": 1.09, "given_back_as_sides_relax_J_per_m2": {"film": 0.08, "ceramic": 0.72}, "contact_angle_degrees": 120, "metal_surface_energy_J_per_m2": 3.24, "ceramic_surface_energy_mean_of_both_faces_J_per_m2": 1.5, "first_layer_above_highest_ceramic_atom_angstrom": 1.75, "first_layer_to_nearest_ceramic_atom": {"Ru–O": {"least_angstrom": 2.05, "mean_angstrom": 2.63, "film_atoms": 15, "film_atoms_near_the_least": 8, "near_means_within_angstrom": 0.35}, "Ru–Ca": {"least_angstrom": 2.99, "mean_angstrom": 3.49, "film_atoms": 15, "film_atoms_near_the_least": 5, "near_means_within_angstrom": 0.35}, "Ru–Zr": {"least_angstrom": 2.89, "mean_angstrom": 3.42, "film_atoms": 15, "film_atoms_near_the_least": 6, "near_means_within_angstrom": 0.35}}, "in_the_top_angstrom_of_a_cell_of_the_bare_face": "4 O, 2 Ca and 2 Zr", "area_angstrom2": 92.0, "film_principal_strains": [0.0458, -0.0683], "angle_as_laid_between_film_shortest_in_plane_bond_and_face_shortest_repeat_degrees": 24.8, "k_mesh": [3, 2, 1], "electron_barrier_with_HSE06_edges_eV": 1.9, "ceramic_HSE06_gap_on_its_mesh_eV": 5.66, "barrier_range_over_the_middle_atoms_eV": 0.58, "barrier_definition": "The bulk's HSE06 conduction edge, lined up on the electrostatic potential at the slab's middle atoms, less the slab's r²SCAN+rVV10 Fermi level. The range is the span of those atoms' line-ups. That span is between single sites of a thin, relaxed slab, and isn't the mean's error. In 173 test designs the innermost atoms alone moved the mean by at most about 0.25 eV.", "bulk_HSE06_and_r2SCAN_edges_seconds_on_16_CPUs": 69, "crystals": ["CaZrO₃ is indexed in Pnma, with a = 5.755 Å, b = 7.991 Å, c = 5.565 Å, as DFT relaxed it. It started from the Crystallography Open Database's entry 1532747, which PET-MAD relaxed first."], "structure_relaxed_by_PET_MAD": {"cell_angstrom": [[0.0, 7.991, 0.0], [-11.511, 0.0, 0.0], [0.0, 0.0, 29.389]], "elements": ["O", "O", "O", "O", "O", "O", "Ca", "Ca", "Zr", "Zr", "Zr", "Zr", "Ca", "Ca", "O", "O", "O", "O", "O", "O", "O", "O", "O", "O", "O", "O", "Ca", "Ca", "Zr", "Zr", "Zr", "Zr", "Ca", "Ca", "O", "O", "O", "O", "O", "O", "O", "O", "O", "O", "O", "O", "Ca", "Ca", "Zr", "Zr", "Zr", "Zr", "Ca", "Ca", "O", "O", "O", "O", "O", "O", "O", "O", "O", "O", "O", "O", "Ca", "Ca", "Zr", "Zr", "Zr", "Zr", "Ca", "Ca", "O", "O", "O", "O", "O", "O", "Ru", "Ru", "Ru", "Ru", "Ru", "Ru", "Ru", "Ru", "Ru", "Ru", "Ru", "Ru", "Ru", "Ru", "Ru", "Ru", "Ru", "Ru", "Ru", "Ru", "Ru", "Ru", "Ru", "Ru", "Ru", "Ru", "Ru", "Ru", "Ru", "Ru", "Ru", "Ru", "Ru", "Ru", "Ru", "Ru", "Ru", "Ru", "Ru", "Ru", "Ru", "Ru", "Ru", "Ru", "Ru", "Ru", "Ru", "Ru", "Ru", "Ru", "Ru", "Ru", "Ru", "Ru", "Ru", "Ru", "Ru", "Ru", "Ru", "Ru"], "positions_angstrom": [[-0.846, 3.932, 5.5], [-6.602, 3.932, 5.5], [-0.846, 0.064, 5.5], [-6.602, 0.064, 5.5], [-3.098, 5.993, 5.687], [-8.854, 5.993, 5.687], [-5.513, 1.998, 6.229], [-11.269, 1.998, 6.229], [-2.593, 7.918, 6.335], [-8.348, 7.918, 6.335], [-2.593, 4.067, 6.335], [-8.348, 4.067, 6.335], [-11.211, 5.993, 6.01], [-5.456, 5.993, 6.01], [-3.128, 1.997, 6.313], [-8.883, 1.997, 6.313], [-4.534, 4.354, 7.431], [-10.289, 4.354, 7.431], [-4.534, 7.632, 7.431], [-10.289, 7.632, 7.431], [-1.828, 4.357, 8.133], [-7.583, 4.357, 8.133], [-1.828, 7.628, 8.133], [-7.583, 7.628, 8.133], [-0.276, 1.998, 8.465], [-6.031, 1.998, 8.465], [-3.182, 5.993, 9.084], [-8.938, 5.993, 9.084], [-5.693, 0.003, 9.065], [-11.448, 0.003, 9.065], [-5.693, 3.992, 9.065], [-11.448, 3.992, 9.065], [-2.555, 1.997, 9.221], [-8.31, 1.997, 9.221], [-5.532, 5.993, 9.666], [-11.287, 5.993, 9.666], [-4.026, 3.535, 10.206], [-9.781, 3.535, 10.206], [-4.026, 0.461, 10.206], [-9.781, 0.461, 10.206], [-1.136, 3.53, 10.816], [-6.9, 3.543, 10.812], [-1.152, 0.467, 10.797], [-6.906, 0.471, 10.802], [-2.634, 5.989, 11.338], [-8.397, 5.989, 11.325], [-5.473, 2.002, 11.825], [-11.214, 1.975, 11.831], [-2.844, -0.001, 11.881], [-8.604, -0.006, 11.895], [-2.83, 3.983, 11.906], [-8.607, 3.992, 11.91], [-0.251, 5.984, 11.956], [-6.016, 5.969, 11.965], [-3.139, 1.994, 12.428], [-8.87, 1.996, 12.457], [-4.594, 4.383, 13.029], [-10.366, 4.471, 13.019], [-4.598, 7.557, 13.024], [-10.417, 7.601, 12.937], [-1.709, 4.398, 13.627], [-7.387, 4.416, 13.599], [-1.73, 7.673, 13.626], [-7.394, 7.485, 13.568], [-0.26, 2.026, 14.128], [-6.022, 1.96, 14.129], [-2.999, 6.049, 14.669], [-8.851, 5.972, 14.639], [-5.706, 7.964, 14.718], [-11.416, 8.038, 14.732], [-5.658, 3.951, 14.729], [-11.452, 3.97, 14.77], [-2.603, 1.893, 14.605], [-8.355, 1.993, 14.664], [-5.249, 5.957, 15.265], [0.114, 6.046, 15.254], [-3.908, 3.387, 15.733], [-9.551, 3.709, 15.417], [-3.915, 0.367, 15.695], [-9.505, 0.216, 15.36], [-11.933, 12.083, 17.607], [-11.946, 9.448, 17.481], [-9.551, 11.213, 17.412], [-7.278, 12.652, 17.506], [-11.892, 6.734, 17.414], [-9.578, 8.45, 17.384], [-7.231, 10.015, 17.494], [-5.015, 11.452, 17.508], [-9.525, 5.806, 17.606], [-7.289, 7.352, 17.481], [-5.022, 8.785, 17.489], [-14.087, 10.777, 17.458], [-5.062, 6.115, 17.437], [-14.113, 8.037, 17.357], [-14.102, 5.349, 17.56], [-12.68, 10.745, 19.619], [-12.681, 8.078, 19.525], [-10.322, 9.784, 19.532], [-8.056, 11.313, 19.579], [-12.67, 5.468, 19.65], [-10.346, 7.138, 19.576], [-8.068, 8.663, 19.564], [-5.784, 10.154, 19.591], [-10.331, 12.418, 19.622], [-8.035, 6.009, 19.635], [-5.802, 7.492, 19.558], [-14.895, 9.301, 19.556], [-5.777, 12.829, 19.565], [-14.945, 6.646, 19.554], [-14.918, 11.953, 19.639], [-11.868, 12.172, 21.761], [-11.868, 9.509, 21.761], [-9.566, 11.107, 21.761], [-7.264, 12.705, 21.761], [-11.868, 6.845, 21.761], [-9.566, 8.443, 21.761], [-7.264, 10.041, 21.761], [-4.962, 11.64, 21.761], [-9.566, 5.78, 21.761], [-7.264, 7.378, 21.761], [-4.962, 8.976, 21.761], [-14.17, 10.574, 21.761], [-4.962, 6.312, 21.761], [-14.17, 7.91, 21.761], [-14.17, 5.247, 21.761], [-12.636, 10.752, 23.889], [-12.636, 8.088, 23.889], [-10.334, 9.686, 23.889], [-8.031, 11.284, 23.889], [-12.636, 5.424, 23.889], [-10.334, 7.023, 23.889], [-8.031, 8.621, 23.889], [-5.729, 10.219, 23.889], [-10.334, 12.35, 23.889], [-8.031, 5.957, 23.889], [-5.729, 7.555, 23.889], [-14.938, 9.154, 23.889], [-5.729, 12.882, 23.889], [-14.938, 6.49, 23.889], [-14.938, 11.817, 23.889]]}, "structure_relaxed_by_DFT": {"cell_angstrom": [[0.0, 7.991, 0.0], [-11.511, 0.0, 0.0], [0.0, 0.0, 29.389]], "elements": ["O", "O", "O", "O", "O", "O", "Ca", "Ca", "Zr", "Zr", "Zr", "Zr", "Ca", "Ca", "O", "O", "O", "O", "O", "O", "O", "O", "O", "O", "O", "O", "Ca", "Ca", "Zr", "Zr", "Zr", "Zr", "Ca", "Ca", "O", "O", "O", "O", "O", "O", "O", "O", "O", "O", "O", "O", "Ca", "Ca", "Zr", "Zr", "Zr", "Zr", "Ca", "Ca", "O", "O", "O", "O", "O", "O", "O", "O", "O", "O", "O", "O", "Ca", "Ca", "Zr", "Zr", "Zr", "Zr", "Ca", "Ca", "O", "O", "O", "O", "O", "O", "Ru", "Ru", "Ru", "Ru", "Ru", "Ru", "Ru", "Ru", "Ru", "Ru", "Ru", "Ru", "Ru", "Ru", "Ru", "Ru", "Ru", "Ru", "Ru", "Ru", "Ru", "Ru", "Ru", "Ru", "Ru", "Ru", "Ru", "Ru", "Ru", "Ru", "Ru", "Ru", "Ru", "Ru", "Ru", "Ru", "Ru", "Ru", "Ru", "Ru", "Ru", "Ru", "Ru", "Ru", "Ru", "Ru", "Ru", "Ru", "Ru", "Ru", "Ru", "Ru", "Ru", "Ru", "Ru", "Ru", "Ru", "Ru", "Ru", "Ru"], "positions_angstrom": [[-0.846, 3.932, 5.5], [-6.602, 3.932, 5.5], [-0.846, 0.064, 5.5], [-6.602, 0.064, 5.5], [-3.098, 5.993, 5.687], [-8.854, 5.993, 5.687], [-5.513, 1.998, 6.229], [-11.269, 1.998, 6.229], [-2.593, 7.918, 6.335], [-8.348, 7.918, 6.335], [-2.593, 4.067, 6.335], [-8.348, 4.067, 6.335], [-11.211, 5.993, 6.01], [-5.456, 5.993, 6.01], [-3.128, 1.997, 6.313], [-8.883, 1.997, 6.313], [-4.534, 4.354, 7.431], [-10.289, 4.354, 7.431], [-4.534, 7.632, 7.431], [-10.289, 7.632, 7.431], [-1.828, 4.357, 8.133], [-7.583, 4.357, 8.133], [-1.828, 7.628, 8.133], [-7.583, 7.628, 8.133], [-0.276, 1.998, 8.465], [-6.031, 1.998, 8.465], [-3.182, 5.993, 9.084], [-8.938, 5.993, 9.084], [-5.693, 0.003, 9.065], [-11.448, 0.003, 9.065], [-5.693, 3.992, 9.065], [-11.448, 3.992, 9.065], [-2.555, 1.997, 9.221], [-8.31, 1.997, 9.221], [-5.532, 5.993, 9.666], [-11.287, 5.993, 9.666], [-4.026, 3.535, 10.206], [-9.781, 3.535, 10.206], [-4.026, 0.461, 10.206], [-9.781, 0.461, 10.206], [-1.126, 3.515, 10.798], [-6.888, 3.544, 10.799], [-1.136, 0.475, 10.784], [-6.894, 0.489, 10.786], [-2.618, 5.997, 11.316], [-8.378, 5.998, 11.31], [-5.445, 2.011, 11.806], [-11.193, 1.974, 11.815], [-2.827, 0.006, 11.874], [-8.587, 0.005, 11.889], [-2.808, 3.994, 11.893], [-8.595, 4.002, 11.898], [-0.247, 6.014, 11.967], [-6.009, 5.975, 11.962], [-3.119, 2.003, 12.42], [-8.854, 2.008, 12.448], [-4.569, 4.413, 13.001], [-10.328, 4.518, 13.004], [-4.572, 7.548, 12.999], [-10.383, 7.597, 12.927], [-1.681, 4.44, 13.596], [-7.374, 4.429, 13.585], [-1.696, 7.667, 13.602], [-7.377, 7.49, 13.551], [-0.243, 2.052, 14.103], [-5.968, 1.976, 14.108], [-3.001, 6.068, 14.626], [-8.866, 5.995, 14.582], [-5.68, 7.972, 14.674], [-11.384, 8.07, 14.715], [-5.631, 3.976, 14.682], [-11.427, 3.995, 14.73], [-2.589, 1.913, 14.597], [-8.321, 2.031, 14.655], [-5.231, 5.972, 15.235], [0.184, 6.072, 15.263], [-3.878, 3.446, 15.718], [-9.545, 3.724, 15.422], [-3.894, 0.366, 15.667], [-9.49, 0.256, 15.346], [-12.005, 12.011, 17.561], [-11.993, 9.385, 17.469], [-9.584, 11.188, 17.414], [-7.31, 12.64, 17.479], [-11.928, 6.665, 17.373], [-9.598, 8.452, 17.385], [-7.282, 9.988, 17.49], [-5.02, 11.489, 17.508], [-9.573, 5.786, 17.563], [-7.318, 7.337, 17.476], [-5.008, 8.823, 17.478], [-14.176, 10.648, 17.492], [-5.115, 6.13, 17.401], [-14.179, 7.929, 17.39], [-14.177, 5.249, 17.527], [-12.708, 10.7, 19.587], [-12.705, 8.039, 19.514], [-10.375, 9.739, 19.529], [-8.086, 11.297, 19.557], [-12.713, 5.412, 19.575], [-10.38, 7.097, 19.528], [-8.086, 8.644, 19.548], [-5.811, 10.172, 19.553], [-10.382, 12.396, 19.585], [-8.075, 5.982, 19.577], [-5.808, 7.515, 19.538], [-14.957, 9.202, 19.57], [-5.815, 12.84, 19.541], [-14.991, 6.544, 19.534], [-14.97, 11.875, 19.616], [-11.911, 12.144, 21.695], [-11.911, 9.48, 21.695], [-9.609, 11.078, 21.695], [-7.306, 12.676, 21.695], [-11.911, 6.816, 21.695], [-9.609, 8.414, 21.695], [-7.306, 10.013, 21.695], [-5.004, 11.611, 21.695], [-9.609, 5.751, 21.695], [-7.306, 7.349, 21.695], [-5.004, 8.947, 21.695], [-14.213, 10.545, 21.695], [-5.004, 6.284, 21.695], [-14.213, 7.882, 21.695], [-14.213, 5.218, 21.695], [-12.678, 10.723, 23.823], [-12.678, 8.059, 23.823], [-10.376, 9.658, 23.823], [-8.074, 11.256, 23.823], [-12.678, 5.396, 23.823], [-10.376, 6.994, 23.823], [-8.074, 8.592, 23.823], [-5.772, 10.19, 23.823], [-10.376, 12.321, 23.823], [-8.074, 5.928, 23.823], [-5.772, 7.527, 23.823], [-14.98, 9.125, 23.823], [-5.772, 12.854, 23.823], [-14.98, 6.461, 23.823], [-14.98, 11.788, 23.823]]}, "notes_on_the_results": {"warnings": ["The ceramic's top, from which the height is taken, is at its highest O, and 0.22 Å above the bare face's. Of the atoms in its outer 1 Å, 2 of 8 O have risen by 0.17 to 0.22 Å, 3 of 8 O have sunk by 0.15 to 0.59 Å and 4 of 4 Ca have sunk by 0.12 to 0.40 Å. The rest have kept their heights within 0.1 Å."]}, "run_times": ["search of a film's placings with PET-MAD (140 atoms): 112 s on 16 vCPUs (AMD EPYC).", "r²SCAN+rVV10 relaxation of a slab, 5 runs (60 to 140 atoms): 45 to 1,107 s each on 16 vCPUs (AMD EPYC, Intel Xeon).", "r²SCAN+rVV10 levels of a slab (140 atoms): 312 s on 16 vCPUs (AMD EPYC)."]}